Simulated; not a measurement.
{"material": "amorphous SiO₂/largely crystalline HfO₂ with an oxide layer of 50% Dy and 50% Nd", "family": "dipole layers between amorphous silica and largely crystalline hafnia", "design": {"dopant": "Dy", "codopant": "Nd", "share": 50}, "added_cations_1e14_per_cm2": {"Dy": 3.63, "Nd": 3.63}, "method": "Learned potentials made this structure. NEP89 quenched the two films, and PET-MAD relaxed them, and then, with every mass set to 25 u, melted the middle of the stack at 5000 K, held it at 3200 K for 4.5 ps, cooled it to 1400 K in 9 ps and then to 100 K, and relaxed it. r²SCAN in our DFT code at 500 eV (PAW, Γ point, dipole correction) then relaxed it for up to 12 steps, towards 0.12 eV/Å. Atoms tagged 0 stayed where the potentials put them, and those tagged 2 moved as one body. The undoped stacks' and crystalline oxides' values were calculated beforehand in our DFT code, with the same PAW files. A threshold shift is the vacuum step of a blank, which is the same stack with a layer of HfO₂, less this stack's. The learned potential is poor for open 4f shells, so it melted Y in place of Dy, and only the DFT relaxation tells the two apart. There Dy is trivalent, with its 4f electrons held in the core, so their levels are left out of the gap. The learned potential is poor for open 4f shells, so it melted La in place of Nd, and only the DFT relaxation tells the two apart. There Nd is trivalent, with its 4f electrons held in the core, so their levels are left out of the gap.", "check_against_measurements": "This method missed its check: for six elements, differences between mean shifts were 0.32 V off, where 0.25 was allowed and predicting no change gives 0.44. That supports a large change's direction, and not its size. The other quantities are unchecked. Measured with Dy alone, in other stacks: about −0.25 V from a 1 nm cap, of which an unknown share reached the interface (Van Elshocht et al., Journal of Vacuum Science and Technology B 27, 209, 2009). No measured shift was compared for Nd.", "limits": "There is no silicon channel, gate metal or fixed charge, and the layer was put at the interface by hand. The potentials have no explicit long-range electrostatics. PET-MAD's energies favour large dipoles more than r²SCAN's do, so it probably exaggerates differences between layers. The slab's free faces can set its gap. The melt's height is fixed by an assumed volume for each oxide, which the added thickness mostly repeats.", "note": "This is one small glass. Its step scatters from glass to glass by 0.6 to 1.2 V, depending on the layer, so only the mean of many is a prediction. A state's shares are as our DFT code divides it among the atoms, and another division would give other shares.", "caution": "Some of these results are doubtful; see the notes after them.", "zero_of_the_shifts": "The blank only adds HfO₂ to HfO₂, which should shift nothing, yet its vacuum step lies 0.26 ± 0.05 V from that of the stack with no layer, for an unknown cause. So the zero of these shifts is unsure by about that much, and those from the blank were mostly more negative than the measured ones.", "threshold_shift_of_all_cells_V": {"mean": -0.592, "standard_error": 0.069, "cells": 128, "mean_from_the_stack_with_no_layer": -0.327}, "r2SCAN": {"vacuum_step_hafnia_less_silica_eV": -0.821, "slab_gap_eV": 4.164, "highest_filled_state_shares": {"O": 0.94, "Si": 0.01, "Hf": 0.01, "Dy": 0.03, "Nd": 0.02}, "lowest_empty_state_shares": {"O": 0.4, "Si": 0.0, "Hf": 0.59, "Dy": 0.0, "Nd": 0.0}, "threshold_shift_V": -1.123, "largest_force_left_eV_per_angstrom": 0.111, "dopants": {"Dy": {"effective_coordination_number": 5.16, "oxygen_bond_angstrom": 2.25, "share_of_its_oxygens_on_Si": 0.4, "share_of_its_oxygens_on_Hf": 0.65}, "Nd": {"effective_coordination_number": 4.92, "oxygen_bond_angstrom": 2.381, "share_of_its_oxygens_on_Si": 0.65, "share_of_its_oxygens_on_Hf": 0.47}}, "Si_O_Si_bridges": 39, "oxygens_on_one_Si": 18, "O_O_bonds": 0}, "structure_from_the_learned_potentials": {"cell_angstrom": [10.5, 10.5, 29.0], "elements": "O O O O O Si Si O Si Si Si Si O O O O O O Si O O O Si O Si Si O Si Si O O O O O O Si O O O O Si O O O O Si Si Si O O O Si Si Si O O O O O O O Si O O O Si O O Si Si O O Hf Hf O Hf Hf O Hf O O O O O Hf O O O O Hf O O Hf Hf Hf Hf Hf O Hf O O Hf Hf O O O O O O O O Hf O O Hf O Hf O O O O O Hf O O Hf O O O O O Hf O O O O Hf O Hf O O O Hf O O O O Dy O Nd Nd O Nd Nd O O O Dy Dy O O Dy O O", "tags": "11100010101011010011110001001100010111001110101101010011110111000111000021212112221112111112212111112221211122222222222121111112212221112112122211111111111111111111", "positions_angstrom": [[7.872, 0.342, 10.259], [10.078, 3.945, 10.363], [10.348, 6.49, 10.81], [3.056, 2.138, 5.207], [9.836, 2.84, 7.5], [6.588, 8.017, 8.456], [0.212, 8.053, 10.824], [6.633, 6.939, 7.252], [3.001, 8.223, 9.354], [5.746, 5.693, 6.764], [5.894, 3.302, 11.112], [9.728, 3.36, 5.945], [9.726, 9.077, 10.07], [5.691, 7.41, 14.876], [7.892, 8.933, 8.302], [0.317, 10.328, 14.169], [4.562, 0.267, 6.374], [6.863, 2.815, 7.44], [7.32, 6.07, 10.528], [9.817, 1.918, 12.051], [4.579, 2.319, 15.336], [6.466, 7.306, 9.895], [1.737, 2.535, 6.04], [1.404, 1.349, 7.117], [3.181, 6.99, 6.62], [9.99, 5.406, 9.685], [0.522, 5.616, 8.449], [4.098, 9.515, 7.241], [7.168, 0.689, 11.731], [3.913, 6.11, 12.46], [2.936, 9.624, 8.392], [5.341, 8.984, 8.13], [10.031, 4.957, 6.07], [7.02, 2.353, 11.743], [1.696, 6.51, 6.218], [0.248, 2.597, 10.964], [3.962, 8.638, 10.559], [4.583, 3.44, 12.041], [3.284, 7.019, 8.254], [5.412, 4.876, 8.126], [1.261, 9.35, 13.35], [0.629, 1.687, 9.627], [6.411, 4.732, 10.671], [1.871, 3.975, 6.809], [2.899, 4.089, 13.857], [6.883, 3.196, 5.845], [1.381, 3.65, 13.311], [6.164, 5.883, 15.14], [3.531, 8.483, 6.118], [1.632, 2.972, 11.793], [0.426, 2.668, 5.085], [4.235, 4.695, 13.069], [5.512, 3.273, 8.24], [0.095, 1.511, 8.072], [8.428, 5.689, 9.357], [7.953, 0.234, 13.088], [0.377, 4.88, 13.286], [0.311, 8.455, 12.36], [6.562, 4.777, 5.715], [2.368, 10.07, 12.376], [5.643, 0.117, 11.684], [8.737, 9.979, 9.186], [9.449, 0.382, 7.974], [4.343, 6.039, 6.04], [8.344, 2.953, 5.237], [4.346, 0.715, 15.644], [5.343, 2.614, 9.714], [7.863, 6.36, 11.983], [0.892, 5.282, 6.91], [4.426, 1.811, 5.998], [4.299, 2.592, 7.421], [5.72, 2.302, 5.15], [7.497, 1.76, 23.485], [0.534, 2.652, 19.735], [2.244, 0.616, 23.905], [0.497, 8.051, 19.756], [3.996, 1.766, 23.485], [5.518, 1.636, 19.677], [9.536, 1.355, 14.05], [2.241, 5.87, 23.913], [0.493, 3.02, 21.906], [9.244, 8.309, 23.854], [8.696, 0.661, 15.825], [2.433, 1.574, 19.809], [3.944, 2.892, 19.838], [5.748, 0.616, 23.908], [2.042, 8.299, 14.328], [5.882, 9.427, 20.256], [2.238, 4.156, 20.263], [7.526, 2.707, 19.754], [7.594, 6.558, 18.255], [0.491, 5.545, 22.098], [3.991, 7.02, 23.482], [2.219, 0.065, 18.404], [9.244, 9.677, 22.376], [5.862, 5.509, 18.508], [7.586, 8.033, 19.77], [7.774, 5.845, 15.05], [9.256, 5.387, 18.713], [2.204, 6.906, 19.948], [9.241, 5.868, 23.915], [0.493, 1.762, 23.486], [5.745, 9.681, 22.38], [5.711, 4.184, 20.125], [5.743, 5.872, 23.912], [4.053, 9.468, 18.372], [9.309, 9.376, 20.09], [7.429, 1.415, 18.156], [7.496, 0.294, 22.087], [5.743, 3.058, 23.86], [9.245, 3.054, 23.868], [2.243, 9.683, 22.376], [2.24, 8.311, 23.848], [0.493, 8.271, 21.895], [7.494, 7.017, 23.485], [0.493, 0.298, 22.09], [9.243, 4.427, 22.393], [7.503, 3.017, 21.906], [5.74, 8.312, 23.854], [7.447, 9.231, 18.072], [3.994, 8.272, 21.896], [9.269, 1.667, 19.877], [2.191, 5.388, 18.478], [2.024, 5.403, 16.455], [4.292, 10.21, 14.432], [5.901, 10.498, 18.497], [8.407, 3.036, 14.412], [7.498, 8.266, 21.898], [3.993, 5.544, 22.099], [3.032, 0.85, 16.666], [3.997, 0.298, 22.092], [5.744, 4.432, 22.39], [2.246, 3.057, 23.86], [4.022, 6.439, 18.343], [9.167, 4.151, 20.289], [7.61, 4.021, 18.201], [0.492, 7.019, 23.482], [9.286, 6.838, 20.125], [3.993, 7.965, 19.785], [9.242, 0.611, 23.906], [0.38, 6.603, 18.179], [7.496, 5.544, 22.099], [2.241, 4.43, 22.389], [3.996, 3.02, 21.903], [3.569, 3.733, 18.057], [5.728, 5.121, 16.517], [0.828, 9.144, 17.94], [0.969, 7.47, 16.11], [5.714, 0.354, 16.488], [4.236, 8.313, 13.104], [6.919, 2.67, 16.08], [0.411, 4.077, 18.344], [3.618, 0.506, 10.818], [7.718, 8.954, 15.262], [0.935, 2.578, 14.465], [5.805, 6.96, 19.992], [9.519, 8.006, 15.731], [2.638, 3.238, 16.027], [8.756, 4.964, 13.384], [5.558, 4.794, 14.029], [2.171, 9.419, 20.214], [9.298, 0.201, 18.077], [1.534, 8.114, 9.932], [0.653, 1.353, 18.099]]}, "structure_after_r2SCAN": {"cell_angstrom": [10.5, 10.5, 29.0], "elements": "O O O O O Si Si O Si Si Si Si O O O O O O Si O O O Si O Si Si O Si Si O O O O O O Si O O O O Si O O O O Si Si Si O O O Si Si Si O O O O O O O Si O O O Si O O Si Si O O Hf Hf O Hf Hf O Hf O O O O O Hf O O O O Hf O O Hf Hf Hf Hf Hf O Hf O O Hf Hf O O O O O O O O Hf O O Hf O Hf O O O O O Hf O O Hf O O O O O Hf O O O O Hf O Hf O O O Hf O O O O Dy O Nd Nd O Nd Nd O O O Dy Dy O O Dy O O", "tags": "11100010101011010011110001001100010111001110101101010011110111000111000021212112221112111112212111112221211122222222222121111112212221112112122211111111111111111111", "positions_angstrom": [[7.983, 0.302, 10.271], [10.01, 3.996, 10.378], [10.377, 6.504, 10.857], [3.056, 2.138, 5.207], [9.836, 2.84, 7.5], [6.588, 8.017, 8.456], [0.271, 8.065, 10.826], [6.633, 6.939, 7.252], [3.047, 8.214, 9.357], [5.746, 5.693, 6.764], [6.006, 3.25, 11.071], [9.728, 3.36, 5.945], [9.834, 9.024, 9.944], [5.89, 7.513, 14.642], [7.892, 8.933, 8.302], [0.638, 10.48, 14.118], [4.562, 0.267, 6.374], [6.863, 2.815, 7.44], [7.349, 6.08, 10.478], [9.914, 1.91, 11.973], [4.843, 2.422, 15.086], [6.414, 7.261, 9.861], [1.737, 2.535, 6.04], [1.404, 1.349, 7.117], [3.181, 6.99, 6.62], [10.002, 5.461, 9.691], [0.522, 5.616, 8.449], [4.098, 9.515, 7.241], [7.274, 0.593, 11.738], [4.039, 6.19, 12.241], [2.936, 9.624, 8.392], [5.341, 8.984, 8.13], [10.031, 4.957, 6.07], [7.044, 2.241, 11.742], [1.696, 6.51, 6.218], [0.3, 2.672, 10.91], [4.069, 8.651, 10.495], [4.671, 3.489, 11.922], [3.284, 7.019, 8.254], [5.412, 4.876, 8.126], [1.447, 9.464, 13.204], [0.664, 1.76, 9.586], [6.639, 4.616, 10.585], [1.871, 3.975, 6.809], [3.054, 4.205, 13.706], [6.883, 3.196, 5.845], [1.513, 3.819, 13.204], [6.362, 5.974, 14.892], [3.531, 8.483, 6.118], [1.671, 3.154, 11.678], [0.426, 2.668, 5.085], [4.373, 4.801, 12.887], [5.512, 3.273, 8.24], [0.095, 1.511, 8.072], [8.476, 5.814, 9.298], [8.108, 0.18, 13.074], [0.535, 5.065, 13.247], [0.353, 8.617, 12.314], [6.562, 4.777, 5.715], [2.495, 10.157, 12.164], [5.789, -0.068, 11.664], [8.788, 9.946, 9.167], [9.449, 0.382, 7.974], [4.343, 6.039, 6.04], [8.344, 2.953, 5.237], [4.584, 0.824, 15.383], [5.4, 2.551, 9.69], [7.863, 6.438, 11.919], [0.892, 5.282, 6.91], [4.426, 1.811, 5.998], [4.299, 2.592, 7.421], [5.72, 2.302, 5.15], [7.739, 1.803, 23.183], [0.778, 2.708, 19.433], [2.486, 0.66, 23.602], [0.73, 8.098, 19.464], [4.239, 1.81, 23.182], [5.73, 1.679, 19.376], [9.755, 1.425, 13.971], [2.483, 5.913, 23.61], [0.736, 3.063, 21.604], [9.486, 8.353, 23.552], [8.862, 0.724, 15.662], [2.678, 1.629, 19.51], [4.184, 2.942, 19.555], [5.991, 0.659, 23.606], [2.269, 8.356, 14.083], [6.126, 9.473, 19.954], [2.471, 4.207, 19.966], [7.77, 2.751, 19.469], [7.813, 6.58, 17.985], [0.734, 5.588, 21.795], [4.234, 7.063, 23.18], [2.458, 0.124, 18.117], [9.487, 9.721, 22.073], [6.068, 5.549, 18.236], [7.816, 8.063, 19.466], [7.969, 5.944, 14.838], [9.489, 5.432, 18.408], [2.439, 6.967, 19.67], [9.484, 5.911, 23.613], [0.736, 1.806, 23.183], [5.988, 9.724, 22.077], [5.957, 4.225, 19.849], [5.986, 5.915, 23.609], [4.289, 9.525, 18.069], [9.533, 9.415, 19.783], [7.664, 1.432, 17.918], [7.739, 0.338, 21.785], [5.986, 3.102, 23.557], [9.487, 3.098, 23.565], [2.486, 9.727, 22.074], [2.483, 8.354, 23.546], [0.735, 8.314, 21.593], [7.737, 7.06, 23.182], [0.735, 0.341, 21.787], [9.486, 4.47, 22.09], [7.746, 3.061, 21.604], [5.982, 8.356, 23.552], [7.649, 9.255, 17.747], [4.237, 8.315, 21.594], [9.52, 1.713, 19.583], [2.437, 5.465, 18.201], [2.266, 5.472, 16.207], [4.447, 10.3, 14.206], [6.127, 10.541, 18.212], [8.605, 3.104, 14.267], [7.741, 8.31, 21.596], [4.235, 5.588, 21.797], [3.301, 0.98, 16.435], [4.24, 0.341, 21.79], [5.986, 4.476, 22.087], [2.488, 3.101, 23.557], [4.256, 6.529, 18.058], [9.4, 4.194, 19.978], [7.827, 4.04, 17.89], [0.734, 7.062, 23.179], [9.521, 6.876, 19.828], [4.228, 8.03, 19.488], [9.485, 0.654, 23.603], [0.612, 6.655, 17.907], [7.738, 5.587, 21.796], [2.483, 4.474, 22.086], [4.238, 3.063, 21.6], [3.865, 3.837, 17.793], [5.922, 5.189, 16.25], [1.073, 9.196, 17.655], [1.139, 7.559, 15.856], [5.969, 0.438, 16.196], [4.392, 8.368, 12.951], [7.127, 2.704, 15.909], [0.656, 4.122, 18.038], [3.855, 0.462, 10.679], [7.828, 9.067, 15.124], [1.089, 2.71, 14.33], [6.032, 7.003, 19.712], [9.707, 8.141, 15.529], [2.875, 3.316, 15.816], [8.912, 5.016, 13.212], [5.745, 4.918, 13.767], [2.411, 9.477, 19.917], [9.545, 0.232, 17.818], [1.63, 8.029, 9.998], [0.895, 1.408, 17.804]]}, "notes_on_the_results": {"known_limit": "Where our DFT code holds a lanthanide's 4f shell in the core, it uses pslibrary's PAW files with an added f projector. That projector was set by agreement with VASP, so a repeat in VASP isn't wholly independent. "}, "run_times": ["melt and quench of 2 cells with the learned potential PET-MAD, 64 runs (164 atoms): 3,372 to 6,911 s each on 4 vCPUs (AMD EPYC).", "r²SCAN relaxation in our DFT code, 128 runs (164 atoms): 130 to 1,704 s each on 16 vCPUs (AMD EPYC, Intel Xeon).", "HSE06 single point in our DFT code, 4 runs (164 atoms): 450 to 790 s each on 16 vCPUs (AMD EPYC)."]}